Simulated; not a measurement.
{"formula": "Ba2ZnO3", "space_group": "C2/c", "property": "point defect", "of": {"defect": "Eu on Ba's site", "site": ["Ba", "8f", 0.2409, 0.1037, 0.925]}, "method": {"name": "r²SCAN supercell at one k-point, searched from several starting structures in PBEsol, relaxed in VASP, given its energies by single points in our DFT code, corrected for its size, and set against HSE06's band edges", "program": "VASP 6.6.1 for the supercells' structures, with our DFT code for their energies, our DFT code for the band edges and the permittivity, and pydefect 0.10.1 for the correction", "known_error": "Levels of a 4f shell weren't checked against measurement, but in r²SCAN Eu's lay 1.1 and 2.9 eV nearer the valence band, in two crystals, than an empirical model of spectra puts them; formation energies were 0.5 eV off for Schottky and Frenkel pairs, nearly all in halides, and a like calculation of neutral oxygen vacancies was 0.8 eV off. All those tests but the oxygen vacancies' had VASP's energies for the supercells, and not our DFT code's. The cells weren't relaxed again in our DFT code, which would usually change the energies only slightly. A capture's relaxation and emission peak are more sensitive to that."}, "notes": ["Where Eu has a partly filled d or f shell, its levels are less sure, since r²SCAN misplaces such a shell. Spin–orbit coupling is left out, though it is strong in the f shell of Eu.", "Each charge's spin was set by Hund's rule. Only the nearest neighbours are listed, so longer bonds may be left out. HSE06 often makes so wide a gap too narrow, by a few tenths of an eV or, in the widest, by over 2 eV, so levels may lie further from one edge or both than is given, and one just inside the true gap may be missed. The edges' error also passes into the formation energies of charged states, and of those with a shallow or localised carrier.", "The remaining notes are on the crystal's structure and ground state.", "The gap in r²SCAN is typically 20 to 30% too narrow, by our tests."], "values": {"host_band_gap_eV": 4.41, "stable_charges": [1, 0], "transition_levels": [{"charges": "+1/0", "above_valence_band_eV": 2.35, "below_conduction_band_eV": 2.06}], "formation_energy_with_fermi_level_at_valence_band_top_eV": {"+1": -1.73, "0": 0.62}, "formation_energy_with_fermi_level_in_mid_gap_eV": 0.48, "growth_for_these_energies": {"favours_the_defect": "most", "chemical_potentials_from_elements_at_0_K_eV": {"Eu": -2.99, "Ba": -2.38}, "in_equilibrium_with": ["solid BaZnO₂ from the Materials Project", "solid BaZn₁₃ from the Materials Project", "solid Eu₃O₄ from the Materials Project"]}, "unpaired_electrons": {"+1": 6, "0": 7}, "capture_of_a_carrier": {"charge_before": 0, "captures": "hole", "zero_phonon_line_eV": 2.35, "relaxation_energy_eV": null, "mean_phonon_energy_meV": null, "huang_rhys_factor": null, "classical_barrier_to_nonradiative_capture_eV": null, "emission_peak_if_radiative_eV": null, "emission_width_at_300_K_eV": null}}, "structure": {"cell": {"a": 5.849, "b": 11.374, "c": 12.585, "beta": 93.29}, "sites": [["Ba", "8f", 0.2336, 0.2051, 0.3474], ["Ba", "8f", 0.2409, 0.1037, 0.925], ["Zn", "8f", 0.2294, 0.4983, 0.8362], ["O", "4e", 0, 0.003, 0.25], ["O", "4e", 0, 0.4063, 0.25], ["O", "8f", 0.1818, 0.3297, 0.8669], ["O", "8f", 0.2271, 0.0985, 0.5352]], "relaxed_in": "r²SCAN", "starting_structure": "a measured one from the Crystallography Open Database"}, "ground_state": {"method": "r²SCAN", "program": "our DFT code", "energy_above_hull_meV_per_atom": 0, "magnetic_order": "none"}, "notes_on_the_results": {"notes": ["Charges from +3 to −1 were calculated, in a supercell of 72 atoms whose images lie 10.5 Å apart. There, at one mean-value k-point, away from Γ, VASP relaxed 18 defect structures with PBEsol, and then, with r²SCAN, the best at each charge that the defect held. A relaxation stops, often at its first step in the second functional, once it is predicted to gain under 4 meV more in the first or 8 meV in the second, and that gain is counted. One that runs out of steps may have up to 50 meV left. The size correction (after Kumagai and Oba) uses a static permittivity of 17 to 22 by axis. Of two sites it is on the one that is lowest at a charge of +1, by 0.23 eV in PBEsol. Its other charges were started only there, and on another site its levels may differ.", "Aligned by the mean electrostatic potential, HSE06's valence-band top lies 0.81 eV below r²SCAN's, and its conduction-band bottom 0.21 eV above r²SCAN's, whose gap is 3.39 eV with the supercell's settings. Unless it is said below, a deep level stays put while those edges move, so its depth changes by that edge's shift.", "The formation energies and levels are from single points in our DFT code with r²SCAN, at the same k-point, on the structures that VASP relaxed: the perfect cell's and the defect's at charges of +1 and 0. The elements' energies are our DFT code's too, as the chemical potentials are. The structures, the spins, the orbitals that decide which states count and the relaxation that follows a capture are VASP's. So are r²SCAN's own gap and band edges above, and the energy by which the perfect crystal traps a carrier, which therefore compares only roughly with the energies here. Any other structure's energy is VASP's, plus the two codes' difference at the nearest of those charges.", "At a charge of +1, with six unpaired electrons and 96% of the atoms' spin on one Eu, it has 6 O at 2.36 to 2.63 Å and 1 Zn at 3.13 Å, where Ba had 7 O at 2.69 to 3.12 Å and 1 Zn at 3.22 Å (of which 1 O is now 3.38 Å away). At a charge of 0, with seven unpaired electrons and 98% of the atoms' spin on one Eu, it has 7 O at 2.54 to 3.32 Å and 1 Zn at 3.16 Å, where Ba had 7 O at 2.69 to 3.12 Å and 1 Zn at 3.22 Å.", "At a charge of 0 the defect can capture a hole from the valence-band top, which frees 2.35 eV. The energy that the atoms then give to phonons is uncertain, since before they move the captured carrier may lie partly in a band, so it isn't given, and nor is what follows from it. Any error in HSE06's gap passes into these energies. Transitions within Eu's own d or f shells weren't calculated. The hole is taken from its band's edge, though by this method it first traps itself in this crystal, by 0.38 eV, which would lower the zero-phonon line by as much.", "O₂ is taken as no richer than at 1000 K and 1 bar, and all else is at 0 K. With the Fermi level less than 1.73 eV above the valence-band top its energy is below zero, so it would form until it had pushed the Fermi level back."]}, "run_times": {"this_property": ["Our DFT code, r²SCAN single point, 4 runs: from 13 s (24 atoms, 24 k-points) to 3.0 min (72 atoms, 1 k-point, spin-polarised, charged cell) on 4 vCPUs, summing to 6.4 min.", "Our DFT code, HSE06 single point with band energies (24 atoms, 20 k-points, bands at 1 k-point): 2.6 min on 16 vCPUs (AMD EPYC).", "Our DFT code, r²SCAN single point with band energies (24 atoms, 50 k-points, bands at 4 k-points): 10 s on 16 vCPUs (AMD EPYC).", "Our DFT code, r²SCAN DFPT Γ-point phonons, permittivity and Born charges with their ground state (24 atoms, 24 k-points, further k-points of its own for the field's response): 72 s on 16 vCPUs (AMD EPYC).", "pydefect, finite-size charge corrections, 21 runs: 2 to 3 s each on 4 vCPUs, summing to 46 s.", "Its runs, timed or not, include those on the perfect crystal, and any on an element, but not those behind its hull of competing phases."]}}